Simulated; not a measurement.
{"formula": "KAu4In6", "space_group": "P-6m2", "property": "relaxed structure and formation energy", "method": {"name": "r²SCAN", "program": "dft", "known_error": "On alloys and other crystals with few anions or none in our tests, it missed measured formation enthalpies by 0.05 eV per atom and volumes by 1.5% on average. Its competing phases and elements may have used one too. Put on one zero, their energies agreed within 0.13 meV per atom in nine of ten, but about one magnetic run in fifty ended in another state."}, "notes": ["A learned potential took the relaxation's first steps, and DFT finished it. No distortion of lower symmetry was looked for, except any that an order of spins or orbitals brings, so the crystal may be unstable against one.", "The values with spin–orbit coupling rest on a further run, with no atom moved. All the others leave it out.", "The hull is built from a list of measured and predicted phases of these elements, in the same method. Most of those were relaxed by a learned potential and then loosely by DFT, which in a few left the potential's cell as it was.", "In our tests the cohesive energies of 22 transition metals missed by 0.4 eV per atom on average, and a compound carries its elements' errors in proportion.", "The states at the Fermi level are averaged over about 0.1 eV.", "A label such as Au1 counts that element's sites, in the structure's order.", "The formation energy is relative to bcc K, fcc Au and tetragonal In.", "Our list of phases has no other structure of this formula, so none was compared."], "values": {"formation_energy_eV_per_atom": -0.335, "energy_above_hull_meV_per_atom": 7, "cohesive_energy_eV_per_atom": 2.97, "band_gap_eV": 0.0, "states_at_fermi_level_per_eV_per_atom": 0.31, "unenhanced_sommerfeld_coefficient_mJ_per_K2_per_mol_of_atoms": 0.73, "density_g_per_cm3": 9.82, "volume_Å3_per_atom": 23.31, "magnetic_order": "none", "formation_energy_with_spin_orbit_eV_per_atom": -0.343, "band_gap_with_spin_orbit_eV": 0.0, "states_at_fermi_level_with_spin_orbit_per_eV_per_atom": 0.3, "dimensions_of_bonding": 3, "is_polar": false, "nearest_neighbours_Å": {"Au–In": 2.82, "K–In": 3.55}, "neighbours": {"K": "12 In (6 at 3.55 and 6 at 4.09 Å) and 6 Au at 3.64 Å", "Au1": "9 In (3 at 2.83 and 6 at 2.96 Å) [tricapped trigonal prism]", "Au2": "6 In (2 at 2.82 and 4 at 2.90 Å), 2 Au at 3.16 Å and 2 K at 3.64 Å", "In1": "5 Au (1 at 2.83 and 4 at 2.90 Å), 6 In (2 at 3.22 and 4 at 3.36 Å) and 2 K at 4.09 Å", "In2": "4 Au (2 at 2.82 and 2 at 2.96 Å), 6 In (2 at 3.35 and 4 at 3.36 Å) and 2 K at 3.55 Å [distorted cuboctahedron]"}, "lowest_mixture_of_other_formulas": [{"formula": "AuIn2", "space_group": "Fm-3m", "share_of_atoms": 0.545, "formation_energy_eV_per_atom": -0.312, "structure_is_from": "the Materials Project"}, {"formula": "KAu2In2", "space_group": "P2_1/m", "share_of_atoms": 0.455, "formation_energy_eV_per_atom": -0.379, "structure_is_from": "Alexandria"}], "energy_above_that_mixture_meV_per_atom": 7}, "measured": ["Measured at an unlisted temperature: a = 8.058 Å and c = 4.441 Å (Li and Corbett, Inorganic Chemistry, 2007; COD 4339089). The relaxed volume is 2.7% larger. In the measured cell, the relaxed fractional coordinates put every atom within 0.03 Å of its measured place.", "Measured: volume 22.70 Å³/atom (293 K, diffraction)."], "structure": {"cell": {"a": 8.132, "c": 4.477}, "sites": [["K", "1a", 0, 0, 0], ["Au", "1c", "1/3", "2/3", 0], ["Au", "3k", 0.7963, 0.2037, 0.5], ["In", "3j", 0.5345, 0.4655, 0], ["In", "3k", 0.1959, 0.8041, 0.5]], "relaxed_in": "r²SCAN", "before_relaxation": {"source": "a measured one from the Crystallography Open Database", "space_group": "P-6m2", "cell": {"a": 8.058, "c": 4.441}, "sites": [["K", "1a", 0, 0, 0], ["Au", "1c", "1/3", "2/3", 0], ["Au", "3k", 0.7944, 0.2056, 0.5], ["In", "3j", 0.5342, 0.4658, 0], ["In", "3k", 0.1954, 0.8046, 0.5]]}}, "notes_on_the_results": {"notes": ["The relaxed crystal is itself among the listed phases, one from the Materials Project, and the Materials Project or the COD lists a sample in its space group.", "No lower state came from starting with parallel spins."]}, "run_times": {"relaxation_and_ground_state": ["r²SCAN single point, 5 runs (11 atoms): from 21 s (45 k-points, spin-polarised) to 42 s (396 k-points) on 4 vCPUs (AMD EPYC), summing to 2.6 min.", "r²SCAN relaxation (11 atoms, 225 k-points, 5 steps): 12 s on 16 vCPUs (AMD EPYC).", "r²SCAN single point with band energies (11 atoms, 225 k-points, bands at 98 k-points): 20 s on 16 vCPUs (AMD EPYC).", "r²SCAN single point with density of states (11 atoms, 112 k-points, 896-point k-mesh for the density of states): 48 s on 4 vCPUs (AMD EPYC).", "r²SCAN+SOC single point with density of states (11 atoms, 112 k-points, 896-point k-mesh for the density of states): 48 s on 16 vCPUs (AMD EPYC).", "Together these used 35 vCPU-minutes."]}}